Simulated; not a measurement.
{"property": "binding energies and charge levels of a defect pair", "host": "4H-SiC", "formula": "SiC", "space_group": "P6_3mc", "defect": "Ga on a site of Si next to vanadium (V, which isn't a vacancy) on a site of Si", "symbol": "Ga_Si–V_Si", "method": "The defects' values and the gaps are calculated by DFT, and not measured. The main ones are the hybrid HSE06's, with r²SCAN's beside them where those were obtained. The program is the DFT code, a plane-wave PAW code, at 420 eV, with one mean-value k-point in each supercell. In every functional the cell is held at r²SCAN's lattice, and the host's sites and the distances between them are r²SCAN's. At each charge r²SCAN relaxed many starts in the small cell (sites, bonds made or broken, spins and random moves), and the best of those in the main cell. HSE06 then relaxed the best few at the charges that might be stable, with further starts where a carrier might settle on one atom. In the main cell the lowest states' energies add r²SCAN's change from that k-point to a 2×2×2 mesh. Charged cells have Kumagai and Oba's correction (Phys. Rev. B 89, 195205), by our own code, with the static permittivity. Band edges are the perfect crystal's in the same functional, a hybrid's from a coarse mesh plus r²SCAN's change to a fine one, and they aren't shifted to the measured gap. As a check of the size, r²SCAN's lowest structures were relaxed again in the large cell. There is no spin–orbit coupling, dispersion term or vibrational energy. Each run's spin is collinear and fixed. Open shells with no net spin were tried only on dangling bonds in a covalent crystal, or where some moments had turned over by themselves. Holes on separate anions were mostly tried only with parallel spins, so their net spin is undecided.", "known_error": "Against 60 measured levels of pairs, most of them in Si and none a deep one in an oxide, this method's HSE06 missed by 0.09 eV on average and by at most 0.42, so close levels or spins may be in the wrong order, and 14 of the 60 came out metastable or at or beyond a band's edge. Against 18 measured binding energies HSE06 missed by 0.21 eV on average and by at most 0.74, nearly always binding too strongly. Other functionals' values weren't checked against measurements. Levels in wide-gap oxides and nitrides are probably less sure, since they move with the share of exact exchange. The large cell moved about 95% of r²SCAN's levels and bindings by 0.09 eV or less, though it tends to move a layered host's further. Searching 61 defects again, with three times the random moves, found a lower state in HSE06 for 5 of them, by 0.2 to 0.5 eV, and at 7 of 183 stable charges.", "definitions": "The two parts are nearest neighbours of their kinds of site, and an interstitial lies beside its partner or on an atom beside it. A binding energy is the separate parts' energy less the pair's, so it's positive where they attract. At a fixed charge the parts share it in the cheapest way that their counted states allow, which may leave a hole (h⁺) or an electron (e⁻) to the crystal. At a given Fermi level each has its own stable charge, and electrons come and go at that level. A neutral defect is the lowest of its neutral state and its charged ones with their carriers given to the crystal, at the band's edge or self-trapped. Each charge has the lowest sites, shape and spin that were found for it, so a level may join states on unlike sites. Levels are thermodynamic. Stable charges, structures and unlabelled values are HSE06's. A level at or just beyond an edge is of a localised state, and may lie inside the real gap, above all where HSE06's is too narrow. Another functional's values are for the same charges, from its own valence band, and may lie outside its own gap. They're left out where no such state was obtained in it, or its lowest isn't counted. A state isn't counted if a carrier has over 30% of its weight spread on the far half of the atoms, so shallow, hydrogen-like levels are missing, and such a donor or acceptor shows as charged across the gap. Nor is one in which the host breaks down at an extreme charge, by joining its anions with more holes than the parts bring or by further atoms leaving their sites, though most that have a milder charge's shape do count, as do most pairs with v_O at +2. Such states weren't searched in full. A state's energy is its cell's less the perfect cell's, with its electrons exchanged at the valence band's top and no reservoir for its atoms. Its nearest atoms are in Å from its middle. An atom's moment is the spin in its share of the cell, which can be a neighbour's dangling bond's. A small v is a vacancy.", "notes_with_values_in_HSE06_unless_they_name_another_method": [], "band_gap_eV": {"HSE06": 3.14, "r2SCAN": 2.6}, "binding_energies": {"at_fixed_charge": [{"reaction": "Ga_Si(-1) + V_Si(+1) → Ga_Si–V_Si(0)", "binding_eV": {"HSE06": 0.63, "r2SCAN": 0.62, "r2SCAN_in_the_large_cell": 0.61}}, {"reaction": "Ga_Si(-1) + V_Si(0) → Ga_Si–V_Si(-1)", "binding_eV": {"HSE06": 0.14, "r2SCAN": 0.14, "r2SCAN_in_the_large_cell": 0.15}}, {"reaction": "Ga_Si(-1) + V_Si(-1) → Ga_Si–V_Si(-2)", "binding_eV": {"HSE06": -0.48, "r2SCAN": -0.47, "r2SCAN_in_the_large_cell": -0.45}}], "by_fermi_level_in_HSE06": [{"fermi_level": "the valence band's top", "reaction": "Ga_Si(0) + V_Si(+1) + e⁻ → Ga_Si–V_Si(0)", "binding_eV": {"HSE06": 0.4}}, {"fermi_level": "mid-gap", "reaction": "Ga_Si(-1) + V_Si(0) → Ga_Si–V_Si(-1)", "binding_eV": {"HSE06": 0.14}}, {"fermi_level": "the conduction band's bottom", "reaction": "Ga_Si(-1) + V_Si(-1) → Ga_Si–V_Si(-2)", "binding_eV": {"HSE06": -0.48}}], "between_neutral_defects_in_HSE06": {"binding_eV": {"HSE06": 1.48}, "with_their_carriers_in_the_crystal": []}, "further_apart_in_r2SCAN": {"charge": 0, "about": "Some pairings beyond nearest neighbours, on the nearest pair's kinds of site, each relaxed once at its spin, with no search. A negative energy means that it's bound more strongly.", "pairings": [{"sites_apart_Å": 4.36, "energy_above_the_nearest_pair_eV": {"r2SCAN": 0.27}}, {"sites_apart_Å": 4.36, "energy_above_the_nearest_pair_eV": {"r2SCAN": 0.28}}]}}, "stable_charges_in_HSE06": [0, -1, -2], "charge_transition_levels": [{"transition": "(0/-1)", "above_valence_band_eV": {"HSE06": 1.56, "r2SCAN": 1.47, "r2SCAN_in_the_large_cell": 1.46}, "below_conduction_band_in_HSE06_eV": 1.58}, {"transition": "(-1/-2)", "above_valence_band_eV": {"HSE06": 2.58, "r2SCAN": 2.37, "r2SCAN_in_the_large_cell": 2.35}, "below_conduction_band_in_HSE06_eV": 0.56}], "parts_alone": {"Ga_Si": {"stable_charges_in_HSE06": [0, -1], "charge_transition_levels": [{"transition": "(0/-1)", "above_valence_band_eV": {"HSE06": 0.23, "r2SCAN": 0.11}, "below_conduction_band_in_HSE06_eV": 2.91}]}, "V_Si": {"stable_charges_in_HSE06": [1, 0, -1], "charge_transition_levels": [{"transition": "(+1/0)", "above_valence_band_eV": {"HSE06": 1.08, "r2SCAN": 0.99, "r2SCAN_in_the_large_cell": 0.99}, "below_conduction_band_in_HSE06_eV": 2.06}, {"transition": "(0/-1)", "above_valence_band_eV": {"HSE06": 1.96, "r2SCAN": 1.76, "r2SCAN_in_the_large_cell": 1.76}, "below_conduction_band_in_HSE06_eV": 1.18}]}}, "states": [{"method": "HSE06, with r²SCAN's change to the finer mesh in its energy", "charge": 0, "stable_for_fermi_levels_eV": [0.0, 1.56], "net_spin_μB": 0, "structure": "One Ga lies on a 4-fold site of Si, with 4 C at 1.98 to 2.06 Å. One V lies on a 4-fold site of Si, with 4 C at 1.86 to 1.93 Å. Those two atoms are 3.12 Å apart.", "energy_eV": {"HSE06": -5418.318}, "of_which_Kumagai_Oba_correction_eV": 0, "nearest_atoms": ["Ga -0.78 0.45 1.27", "V 0.78 -0.45 -1.27", "C 0.90 -0.52 0.58", "C 0.78 1.38 -1.87", "C -0.80 -1.37 -1.87", "C 2.37 -1.37 -1.88", "C -0.75 2.32 0.61", "C -2.39 -0.51 0.61", "C -0.74 0.43 3.27"], "next_state_found": {"method": "HSE06, with r²SCAN's change to the finer mesh in its energy", "higher_by_eV": {"HSE06": 0.06}, "net_spin_μB": 0, "structure": "One Ga lies on a 4-fold site of Si, with 4 C at 1.98 to 2.05 Å. One V lies on a 4-fold site of Si, with 4 C at 1.85 to 1.94 Å. Those two atoms are 3.09 Å apart."}}, {"method": "HSE06, with r²SCAN's change to the finer mesh in its energy", "charge": -1, "stable_for_fermi_levels_eV": [1.56, 2.58], "net_spin_μB": 1, "structure": "One Ga lies on a 4-fold site of Si, with 4 C at 1.99 to 2.03 Å. One V lies on a 4-fold site of Si, with 4 C at 1.92 to 1.98 Å. Those two atoms are 3.08 Å apart. Its largest moments, in μB, are 1.00 on V.", "energy_eV": {"HSE06": -5416.755}, "of_which_Kumagai_Oba_correction_eV": 0.084, "nearest_atoms": ["Ga 0.00 -0.88 1.26", "V 0.00 0.88 -1.26", "C 0.00 1.04 0.65", "C 1.61 -0.06 -1.90", "C -1.62 -0.06 -1.90", "C 0.00 2.77 -1.88", "C 1.63 -1.82 0.61", "C -1.63 -1.83 0.61", "C 0.00 -0.87 3.27"], "next_state_found": {"method": "HSE06, with r²SCAN's change to the finer mesh in its energy", "higher_by_eV": {"HSE06": 0.04}, "net_spin_μB": 1, "structure": "One Ga lies on a 4-fold site of Si, with 4 C at 1.99 to 2.02 Å. One V lies on a 4-fold site of Si, with 4 C at 1.90 to 1.98 Å. Those two atoms are 3.04 Å apart. Its largest moments, in μB, are 0.99 on V."}}, {"method": "HSE06, with r²SCAN's change to the finer mesh in its energy", "charge": -2, "stable_for_fermi_levels_eV": [2.58, 3.14], "net_spin_μB": 2, "structure": "One Ga lies on a 4-fold site of Si, with 4 C at 1.97 to 2.02 Å. One V lies on a 4-fold site of Si, with 4 C at 2.00 to 2.04 Å. Those two atoms are 3.12 Å apart. Its largest moments, in μB, are 1.84 on V.", "energy_eV": {"HSE06": -5414.173}, "of_which_Kumagai_Oba_correction_eV": 0.504, "nearest_atoms": ["Ga 0.00 -0.89 1.28", "V 0.00 0.89 -1.28", "C 0.00 1.00 0.71", "C 1.63 -1.84 0.62", "C -1.63 -1.84 0.62", "C 0.00 -0.90 3.30", "C 0.00 2.81 -1.91", "C 1.67 -0.09 -1.91", "C -1.68 -0.09 -1.91"], "next_state_found": {"method": "HSE06, with r²SCAN's change to the finer mesh in its energy", "higher_by_eV": {"HSE06": 0.07}, "net_spin_μB": 2, "structure": "One Ga lies on a 4-fold site of Si, with 4 C at 1.97 to 2.01 Å. One V lies on a 4-fold site of Si, with 4 C at 1.96 to 2.04 Å. Those two atoms are 3.06 Å apart. Its largest moments, in μB, are 1.81 on V."}}], "search": {"charges_tried": [-4, -3, -2, -1, 0, 1, 2], "r2SCAN_relaxations_in_the_small_cell": 399, "r2SCAN_relaxations_in_the_main_cell": 27, "HSE06_relaxations": 10}, "host_crystal": {"lattice": "relaxed in r²SCAN", "primitive_cell_Å": ["3.0775 0.0000 0.0000", "-1.5388 2.6652 0.0000", "0.0000 0.0000 10.0765"], "atoms_Å": ["Si 0.0000 0.0000 10.0762", "Si 0.0000 0.0000 5.0380", "Si 0.0000 1.7768 2.5194", "Si 1.5388 0.8884 7.5577", "C 0.0000 0.0000 1.8885", "C 0.0000 0.0000 6.9268", "C 0.0000 1.7768 4.4143", "C 1.5388 0.8884 9.4526"], "static_permittivity_in_r2SCAN_xx_yy_zz": [9.7, 9.7, 10.4], "supercells": {"small": {"atoms": 96, "nearest_image_Å": 10.7}, "main": {"atoms": 160, "nearest_image_Å": 12.3, "matrix": [[0, 4, 0], [2, -1, -1], [-5, -2, 0]], "k_point": [0.188, 0.145, 0.25]}, "large": {"atoms": 320, "nearest_image_Å": 15.9}}}, "run_times": ["search of many r²SCAN relaxations, four at a time, in the small cell, 11 runs (96 atoms): 695 to 2,348 s each on 16 vCPUs (AMD EPYC).", "r²SCAN relaxation, in the main cell, 31 runs: 28 to 88 s each on 8 vCPUs (AMD EPYC).", "HSE06 band edges, in the primitive cell (8 atoms): 8 s on 32 vCPUs (AMD EPYC).", "r²SCAN band edges, in the primitive cell, 2 runs (8 atoms): 6 to 10 s each on 32 vCPUs (AMD EPYC).", "HSE06 relaxation, in the main cell, 11 runs: 5 to 12 s each on one H100.", "r²SCAN single point, in the main cell on 2×2×2 k-points, 25 runs: 35 to 243 s each on 16 vCPUs (AMD EPYC, Intel Xeon).", "r²SCAN single point, in the main cell, 10 runs: 25 to 56 s each on 8 vCPUs (AMD EPYC).", "r²SCAN relaxation, in the large cell: 31 s on 32 vCPUs (AMD EPYC).", "r²SCAN relaxation, in the large cell, 3 runs: 5 to 7 s each on one H100."]}